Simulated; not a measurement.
{"formula": "CaSc4Ir5", "space_group": "P4/mmm", "property": "orbital make-up of the electronic states", "method": {"name": "r²SCAN, with Löwdin's projections of the states", "program": "our DFT code", "known_error": "In our tests on 61 crystals, our DFT code and VASP agreed within 0.05 eV on a centre and 1 point on a share nine times in ten, but another choice of orbitals often changes a share by 10 to 60% of itself, and typically moves a centre by 0.1 eV, or by 0.3 for an early metal's d and 0.7 for a metal's p."}, "notes": ["Our DFT code projects the states on free atoms' orbitals, made orthogonal by Löwdin's method, and our own script averages over energy, so counts and shares are approximate.", "A shell's centre is the mean energy of the middle 80% of its filled states, over all its element's atoms, and its marks are the means around their 10% and 90% points. Its count includes its share of the bonds, so a formally empty shell has one too.", "Energies are from the Fermi level, and states are counted down to −12 eV, or −17 for Sc 3d. A shell may have gaps between its marks, so its centre is a mean and needn't be a level. Weight in a distant band can pull a mark far out, and the centre too.", "Densities of states are of both spins, and are converged to about 5%, except beside narrow peaks and in dips. Those at the Fermi level are averaged over about 0.1 eV, so beside a steep edge they take in its tail.", "The rest of the states lies in shells that aren't named, such as most elements' outer s, or in no orbital, as between the atoms. Most metals' empty p shells aren't projected on, so their neighbours' counts and shares take in part of that weight.", "The empty d shell of Ca is projected on for the shares, and not for the counts.", "The d shells of Ca and Sc are wide enough to take in part of the neighbours' states, so their weight in the filled states and at the Fermi level can be too high.", "These states are calculated without spin–orbit coupling, which would split Ir 5d."], "values": {"filled_shells": {"Sc 3d": {"electrons_per_atom": 1.9, "centre_eV": -2.74, "lower_mark_eV": -4.6, "upper_mark_eV": -0.7}, "Ir 5d": {"electrons_per_atom": 8.2, "centre_eV": -2.64, "lower_mark_eV": -4.1, "upper_mark_eV": -1.3}}, "states_at_the_fermi_level_per_eV_per_atom": 0.24, "mean_states_per_eV_per_atom_in_ranges_from_the_fermi_level": {"−1.5 to 0 eV": 0.6, "−0.3 to 0 eV": 0.31, "0 to 0.3 eV": 0.22, "0 to 1.5 eV": 0.43}, "shares_at_the_fermi_level_percent": {"Ir 5d": 38, "Sc 3d": 23, "Ca 3d": 8, "the rest": 30}, "states_at_the_fermi_level_per_eV_per_atom_of_its_element": {"Ca 3d": 0.21, "Sc 3d": 0.14, "Ir 5d": 0.19}}, "structure": {"cell": {"a": 3.22, "c": 16.516}, "sites": [["Ca", "1a", 0, 0, 0], ["Sc", "2g", 0, 0, 0.2062], ["Sc", "2g", 0, 0, 0.4023], ["Ir", "1d", 0.5, 0.5, 0.5], ["Ir", "2h", 0.5, 0.5, 0.1179], ["Ir", "2h", 0.5, 0.5, 0.3074]], "relaxed_in": "r²SCAN", "starting_structure": "a calculated one from the Alexandria database"}, "ground_state": {"method": "r²SCAN", "program": "our DFT code", "energy_above_hull_meV_per_atom": 44, "magnetic_order": "none"}, "notes_on_the_results": {"notes": ["Within 1.5 eV of the Fermi level the density of states, per eV and atom and averaged over about 0.1 eV, is highest (1.35) at the lower end of that range. Within 1.5 eV of the Fermi level it is lowest (0.20) at +0.30 eV."]}, "run_times": {"this_property": ["Our DFT code, r²SCAN single point with density of states, 2 runs (10 atoms, 363 k-points, 1,600-point k-mesh for the density of states): 18 to 19 s each on 16 vCPUs (AMD EPYC).", "Of these, the runs added for the analysis of the shells (methods run: r²SCAN) used 5.1 vCPU-minutes.", "Of these, the runs added for the analysis of the Fermi level (methods run: r²SCAN) used 4.8 vCPU-minutes.", "A calculation may also rest on runs that weren't added for it."]}}